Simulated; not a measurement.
{"formula": "FeNi3Rh2", "space_group": "C2/m", "property": "electric field gradients and quadrupole couplings", "method": {"name": "r²SCAN", "program": "our DFT code", "known_error": "In our tests on 74 crystals, none a known magnet or with a U, 83 quadrupole couplings lay typically 10% from the measured ones, but small ones can be far off, and in four salts with nearly degenerate d orbitals Fe's Mössbauer splittings were mostly 1.6 to 3 times too large."}, "notes": ["The gradients are for atoms at rest. Vzz is the tensor's principal value of largest size. A coupling is the size of eQVzz/h, for the isotope's tabulated quadrupole moment Q (Stone, IAEA, INDC(NDS)-0833, 2021). A site's number counts its element's sites in the structure's order.", "The gradients are those of the magnetic state, whose order, uneven filling of the orbitals or slight distortion can give a site a gradient or an asymmetry that the structure's symmetry forbids. Where it makes a site's atoms differ, the largest is given. An NQR line leaves out the hyperfine field of that order, which would split it.", "The remaining notes are on the crystal's structure and ground state.", "r²SCAN puts the magnetic metals Cr, Fe and Co too low in energy beside many of their compounds, so one that has been made can seem unstable, most of all where that element is among its competing phases.", "r²SCAN can give a metal moments that are too large, or that the real one lacks, and can choose the wrong order."], "caution": "Some of these results are doubtful; see the notes after them.", "structure": {"cell": {"a": 12.561, "b": 2.623, "c": 4.446, "beta": 95.69}, "sites": [["Fe", "2a", 0, 0, 0], ["Ni", "2d", 0, 0.5, 0.5], ["Ni", "4i", 0.1629, 0, 0.3928], ["Rh", "4i", 0.3356, 0, 0.1166]], "relaxed_in": "r²SCAN", "starting_structure": "a calculated one from the Alexandria database"}, "values": {"sites": {"Fe": {"Vzz_1e21_V_per_m2": 3.81, "asymmetry": 0.39}, "Ni1": {"Vzz_1e21_V_per_m2": -1.25, "asymmetry": 0.12, "Vzz_axis": "towards a neighbouring Rh", "isotope": "61Ni", "quadrupole_coupling_size_MHz": 4.89, "highest_NQR_line_MHz": 2.45}, "Ni2": {"Vzz_1e21_V_per_m2": -0.79, "asymmetry": 0.59, "Vzz_axis": "at 67° to its shortest bond (to Ni)", "isotope": "61Ni", "quadrupole_coupling_size_MHz": 3.09, "highest_NQR_line_MHz": 1.63}, "Rh": {"Vzz_1e21_V_per_m2": -1.19, "asymmetry": 0.02}}}, "ground_state": {"method": "r²SCAN", "program": "our DFT code", "energy_above_hull_meV_per_atom": 65, "magnetic_order": "ferromagnetic"}, "notes_on_the_results": {"notes": ["By Löwdin's projections, Ni1's d orbitals hold 8.77 electrons, and dxy + dx²−y² − (dxz + dyz)/2 − dz² is +0.05, with z along the axis of Vzz; Ni2's d orbitals hold 8.75 electrons, and dxy + dx²−y² − (dxz + dyz)/2 − dz² is +0.04, with z along the axis of Vzz. These counts move charge from anions to cations, so they compare only between sites with like neighbours, and to about 0.03 electron. A positive imbalance makes Vzz more positive, but uneven p orbitals, which aren't counted, often outweigh it.", "The gradient at Ni1 and Ni2 is less sure than the known error says. In our repeats of gradients over 0.3 × 10²¹ V/m² that passed our other checks, our DFT code's and VASP's sizes differed by over a quarter at 17 of 48 sites of Ni and 12 of 44 of Ir, against 4% of all others.", "At Fe and Rh, a coarser mesh of k-points may change the gradient by up to a quarter, or by 0.04 × 10²¹ V/m² where it is small."]}, "run_times": {"this_property": ["Our DFT code, r²SCAN single point with electric field gradients, 2 runs (6 atoms, spin-polarised): 69 s (2,688 k-points) and 2.5 min (5,760 k-points) on 16 vCPUs (AMD EPYC).", "Our DFT code, r²SCAN single point (6 atoms, 1,200 k-points, spin-polarised): 46 s on 16 vCPUs (AMD EPYC).", "Together these used 71 vCPU-minutes."]}}